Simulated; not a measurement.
{"formula": "Sr2BN2I", "space_group": "P2_1/m", "property": "Bader charges", "method": {"name": "r²SCAN, with Bader's analysis of the density", "program": "our DFT code", "known_error": "In our tests on over 100 crystals, our DFT code's and VASP's mean charges of an element differed by 0.01 e in the median, and by about 0.3 e at most, in perchlorates, where our DFT code's match a calculation with all the electrons."}, "notes": ["A Bader charge is not an oxidation state: in a salt it's usually smaller, and in an alloy it also counts how the atoms share the space.", "Our own script averages the atoms' charges, and gives any maximum of the density on a bond between two like atoms of a non-metal or metalloid to those atoms.", "The values leave out spin–orbit coupling.", "The remaining notes are on the crystal's structure and ground state.", "The gap in r²SCAN is typically 20 to 30% too narrow, by our tests."], "values": {"mean_charges_e": {"Sr": 1.56, "B": 2.11, "N": -2.2, "I": -0.82}, "mean_basin_volumes_Å3": {"Sr": 19.8, "B": 4.0, "N": 24.1, "I": 53.0}}, "structure": {"cell": {"a": 10.323, "b": 4.225, "c": 13.294, "beta": 91.24}, "sites": [["Sr", "2e", 0.0756, 0.25, 0.4038], ["Sr", "2e", 0.1944, 0.25, 0.8842], ["Sr", "2e", 0.6044, 0.25, 0.3259], ["Sr", "2e", 0.6483, 0.25, 0.8699], ["B", "2e", 0.1613, 0.25, 0.6474], ["B", "2e", 0.5836, 0.25, 0.1043], ["N", "2e", 0.053, 0.25, 0.5904], ["N", "2e", 0.2694, 0.25, 0.7056], ["N", "2e", 0.4776, 0.25, 0.1606], ["N", "2e", 0.6955, 0.25, 0.0549], ["I", "2e", 0.0792, 0.25, 0.1419], ["I", "2e", 0.6529, 0.25, 0.5966]], "relaxed_in": "r²SCAN", "starting_structure": "a measured one from the Crystallography Open Database"}, "ground_state": {"method": "r²SCAN", "program": "our DFT code", "energy_above_hull_meV_per_atom": 0, "magnetic_order": "none"}, "run_times": {"this_property": ["Our DFT code, r²SCAN single point with Bader charges (24 atoms, 72 k-points): 14 s on 16 vCPUs (AMD EPYC)."]}}